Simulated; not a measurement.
{"formula": "Cs2Pb2UTe6", "space_group": "C2/m", "property": "relaxed structure and formation energy", "method": {"name": "r²SCAN+rVV10", "program": "dft", "known_error": "On compounds of Pa to Cm in our tests, with or without rVV10, it missed over 50 measured formation enthalpies by 0.07 to 0.08 eV per atom and 147 volumes by 2.2% on average. Its competing phases and elements may have used any of our builds. Put on one zero, their energies agreed within 0.13 meV per atom in nine of ten, but about one magnetic run in fifty ended in another state."}, "notes": ["A learned potential took the relaxation's first steps, and DFT finished it. No distortion of lower symmetry was looked for, except any that an order of spins or orbitals brings, so the crystal may be unstable against one.", "The values with spin–orbit coupling rest on a further run, with no atom moved. All the others leave it out. With Pa to Cm we haven't tested the coupling's effect on the formation energy against measurement, and it can differ much between functionals and between programs.", "The hull is built from a list of measured and predicted phases of these elements, in the same method. Most of those were relaxed by a learned potential and then loosely by DFT, which in a few left the potential's cell as it was.", "In our tests the cohesive energies of Th to Cm missed by up to 1 eV per atom.", "Without spin–orbit coupling, which lowers free atoms of Tl, Pb, Bi and Po, the cohesive energy is too high.", "A label such as Te1 counts that element's sites, in the structure's order.", "The formation energy is relative to bcc Cs, fcc Pb, α-U and trigonal Te.", "Our list of phases has no other structure of this formula, so none was compared.", "Uranium has no stable isotope, so this crystal is radioactive.", "Without spin–orbit coupling, the gap in r²SCAN+rVV10 of a compound of Pb, Bi or Po can be far wider than the real one, as it is in PbTe and Bi₂Te₃.", "With spin–orbit coupling a gap in r²SCAN+rVV10 is usually too narrow, so it needn't be nearer the real one than the gap without."], "caution": "Some of these results are doubtful; see the notes after them.", "values": {"formation_energy_eV_per_atom": -0.779, "energy_above_hull_meV_per_atom": 97, "cohesive_energy_eV_per_atom": 3.4, "band_gap_eV": 0.65, "gap_is_direct": true, "least_direct_gap_eV": 0.65, "density_g_per_cm3": 5.89, "volume_Å3_per_atom": 43.17, "magnetic_order": "none", "formation_energy_with_spin_orbit_eV_per_atom": -0.774, "band_gap_with_spin_orbit_eV": 0.49, "least_direct_gap_with_spin_orbit_eV": 0.55, "dimensions_of_bonding": 3, "is_polar": false, "nearest_neighbours_Å": {"U–Te": 2.93, "Pb–Te": 3.22, "Cs–Te": 3.78}, "neighbours": {"Cs": "6 Te (2 at 3.78 and 4 at 3.82 Å)", "Pb": "6 Te (2 at 3.22, 2 at 3.23 and 2 at 3.24 Å) [PbTe₆ octahedron, angles 80 to 96°]", "U": "6 Te (2 at 2.93 and 4 at 2.94 Å) [UTe₆ octahedron]", "Te1": "1 U at 2.93 Å, 2 Pb at 3.24 Å and 2 Cs at 3.78 Å", "Te2": "1 U at 2.94 Å, 2 Pb at 3.22 and 3.23 Å and 2 Cs at 3.82 Å"}, "lowest_mixture_of_other_formulas": [{"formula": "Cs3Pb2UTe6", "space_group": "C2/m", "share_of_atoms": 0.496, "formation_energy_eV_per_atom": -0.975, "structure_is_from": "Alexandria"}, {"formula": "CsU2Te6", "space_group": "Amm2", "share_of_atoms": 0.223, "formation_energy_eV_per_atom": -0.983, "structure_is_by_analogy": true}, {"formula": "PbTe", "space_group": "Fm-3m", "share_of_atoms": 0.198, "formation_energy_eV_per_atom": -0.489, "structure_is_from": "the Materials Project"}, {"formula": "Cs2Te3", "space_group": "Cmc2_1", "share_of_atoms": 0.083, "formation_energy_eV_per_atom": -0.924, "structure_is_from": "the Materials Project"}], "energy_above_that_mixture_meV_per_atom": 97}, "structure": {"cell": {"a": 7.853, "b": 13.614, "c": 9.345, "beta": 108.07}, "sites": [["Cs", "4g", 0, 0.1754, 0], ["Pb", "4h", 0, 0.329, 0.5], ["U", "2c", 0, 0, 0.5], ["Te", "4i", 0.237, 0, 0.312], ["Te", "8j", 0.2259, 0.1502, 0.6941]], "relaxed_in": "r²SCAN+rVV10", "before_relaxation": {"source": "a calculated one from the Alexandria database", "space_group": "C2/m", "cell": {"a": 8.03, "b": 13.736, "c": 9.428, "beta": 107.68}, "sites": [["Cs", "4g", 0, 0.1754, 0], ["Pb", "4h", 0, 0.3298, 0.5], ["U", "2c", 0, 0, 0.5], ["Te", "4i", 0.2344, 0, 0.3137], ["Te", "8j", 0.2217, 0.1506, 0.6903]]}}, "notes_on_the_results": {"notes": ["With a gap as narrow as this crystal's, r²SCAN+rVV10 can put the wrong valley lowest, as it does in Ge.", "Through its 6 Te, Pb shares edges with 3 Pb and 3 U. Through its 6 Te, U shares edges with 6 Pb. That count leaves out Cs.", "No moments survive from a start with parallel spins.", "The band gap is direct, at the zone-boundary point k = (0, 0, 0.5). The conduction bands are as low at the zone-boundary point k = (0.5, 0.5, 0), to within 0.01 eV. Here k is in the reciprocal axes of the conventional cell.", "Spin–orbit coupling changes the gap by at most a third, and on average narrows the direct gaps by under a third of the least one, so the bands are taken not to be inverted by it."]}, "run_times": {"relaxation_and_ground_state": ["The learned potential PET-OMat, first guess at the structure, which DFT may not use (11 atoms): 6 s on 4 vCPUs (AMD EPYC).", "r²SCAN+rVV10 single point, 2 runs (11 atoms): 19 s (30 k-points) and 27 s (3×3×3 k-mesh, spin-polarised) on 4 vCPUs (Intel Xeon).", "r²SCAN+rVV10 single point (11 atoms, 128 k-points): 15 s on 16 vCPUs (Intel Xeon).", "r²SCAN+rVV10 relaxation, 2 runs (11 atoms): 54 s (100 k-points, 2 steps) and 2.7 min (45 k-points, 9 steps) on 16 vCPUs (Intel Xeon).", "r²SCAN+rVV10 single point with band energies, 2 runs (11 atoms, 48 k-points): 24 s (bands at 98 k-points) and 26 s (bands at 44 k-points) on 16 vCPUs (Intel Xeon).", "r²SCAN+rVV10+SOC single point with band energies, 2 runs (11 atoms, 30 k-points): 23 s (bands at 9 k-points) and 31 s (with a search for the band edges over many further k-points) on 16 vCPUs (Intel Xeon).", "Together these used 92 vCPU-minutes."]}}